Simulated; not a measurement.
{"formula": "SrCu(SeO4)2", "space_group": "P-1", "property": "magnetic ordering temperature, exchange couplings and magnons", "method": {"name": "r²SCAN+U (U = 3 eV on Cu) fit to collinear orders' energies, with a classical Monte Carlo", "program": "The DFT code and UppASD 6.0.2", "known_error": "Our tests had too few crystals with such spins to give its error."}, "notes": ["These values belong to the calculated collinear order, which may well not be the real one, and another order would have others.", "The couplings are from the energies of collinear orders, with the relaxed crystal held. 14 runs were made, in cells of up to 24 atoms. The k-meshes have 36 to 40 points.", "Without a U, this fit gave KCuF₃ five times its measured temperature, so with spins on Cu its temperatures may be far too high.", "The model leaves out anisotropy, which can hold a collinear order against a small gain.", "The Curie–Weiss temperature is much rougher than an ordering temperature, and can have the wrong sign where couplings compete.", "A coupling's neighbours are the number of such pairs that an atom of its first site has, on average.", "With the same couplings, quantum spins S would have mean-field and Curie–Weiss temperatures (S + 1)/S times as large as these classical ones.", "With a U the couplings and magnons may still be too strong. Classical spins order too low, which can hide that in the temperature.", "The remaining notes are on the crystal's structure and ground state.", "In our tests on ten oxides and oxychlorides of divalent Cu, the gap in r²SCAN with a U missed measured ones by 0.4 eV on average, and was from 1.0 too narrow to 0.4 too wide.", "r²SCAN+U can choose the wrong magnetic order, or give one to a crystal that really has none.", "With a U, an order of the d orbitals can distort a crystal far more than it really does."], "caution": "Some of these results are doubtful; see the notes after them.", "structure": {"cell": {"a": 4.882, "b": 4.914, "c": 7.76, "alpha": 75.28, "beta": 71.75, "gamma": 61.65}, "sites": [["Sr", "1a", 0, 0, 0], ["Cu", "1h", 0.5, 0.5, 0.5], ["Se", "2i", 0.2258, 0.2578, 0.2659], ["O", "2i", 0.1184, 0.4473, 0.6616], ["O", "2i", 0.2023, 0.9249, 0.3144], ["O", "2i", 0.3098, 0.3318, 0.0408], ["O", "2i", 0.4706, 0.7606, 0.6707]], "relaxed_in": "r²SCAN+U (U = 3 eV on Cu)", "starting_structure": "a calculated one from the Alexandria database"}, "values": {"curie_temperature_K": null, "mean_field_temperature_K": null, "curie_weiss_temperature_K": 0.83, "model_keeps_the_order": false, "magnon_bandwidth_meV": null, "mean_spins_with_what_they_induce_μB": {"Cu": 1.0}, "chief_couplings": [{"pair": "Cu–Cu", "distance_Å": 4.88, "neighbours": 2, "J_meV": 0.25}, {"pair": "Cu–Cu", "distance_Å": 4.91, "neighbours": 2, "J_meV": -0.03}, {"pair": "Cu–Cu", "distance_Å": 5.02, "neighbours": 2, "J_meV": -0.12}, {"pair": "Cu–Cu", "distance_Å": 7.76, "neighbours": 2, "J_meV": 0.01}, {"pair": "Cu–Cu", "distance_Å": 7.76, "neighbours": 2, "J_meV": 0.0}, {"pair": "Cu–Cu", "distance_Å": 8.06, "neighbours": 2, "J_meV": 0.0}, {"pair": "Cu–Cu", "distance_Å": 9.0, "neighbours": 2, "J_meV": 0.0}]}, "ground_state": {"method": "r²SCAN+U", "program": "dft", "energy_above_hull_meV_per_atom": 64, "magnetic_order": "ferromagnetic", "kind_of_order_is_decided_in_this_method": false}, "notes_on_the_results": {"notes": ["They are fitted to E = −Σ J e·e over pairs of unit vectors, so a positive J favours parallel spins. There are 7 couplings, out to 9.0 Å, which take in those of longer bonds. The fit has no separate term for 3 bonds within that reach, the shortest at 8.41 Å, so their couplings are either missing or taken in by others. They have as many terms as there are energies, so nothing tests the fit. One of the orders lies 0.29 meV per spin below the calculated order.", "All of one atom's couplings add up to: Cu +0.22 meV.", "Cooled in UppASD, the model ends in another collinear order, 0.29 meV per spin below this order. That gain is 72.9% of the cooled state's energy. In that state the Cu–Cu pairs at 4.91 Å that are parallel in this order have a mean cosine of −1.00, and the Cu–Cu pairs at 5.02 Å that are parallel in this order have a mean cosine of −1.00.", "In a classical Monte Carlo (UppASD) the cooled state orders at 1.6 K, against 3.1 K in mean field. Since that state isn't the collinear order that was calculated, neither of its temperatures is given as a value.", "The remaining notes are on the crystal's structure and ground state.", "The crystal's relaxation began in space group R-3 with 12 atoms in the primitive cell, and didn't keep that symmetry.", "The magnetic order is undecided, since the lowest states are too close to rank with confidence.", "The gap depends on the order: in r²SCAN+U and on the same k-points, another state, with opposed spins and no net moment, has a gap that is 0.13 eV wider."]}, "run_times": {"this_property": ["r²SCAN+U single point, 14 runs (24 atoms, spin-polarised): from 10 s (36 k-points) to 17 s (40 k-points) on 16 vCPUs (AMD EPYC), summing to 3.0 min.", "UppASD, classical Heisenberg Monte Carlo temperature scan with the model's ground state (1 spin and 7 couplings per cell, supercells of some thousands of spins): 35 s on 16 vCPUs (AMD EPYC).", "Together these used 58 vCPU-minutes."]}}